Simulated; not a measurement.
{"formula": "La6CrGe2S14", "space_group": "P1", "property": "magnetic ground state among collinear orders", "method": {"name": "r²SCAN", "program": "dft", "known_error": "On insulators without a U in our tests, it told rightly whether a magnet has a net moment or is an antiferromagnet in 124 of 135, missed measured ordered moments by 0.4 μB on average, and gave an order to 9 of 22 that really have none. Its competing phases and elements may have used one too. Put on one zero, their energies agreed within 0.13 meV per atom in nine of ten, but about one magnetic run in fifty ended in another state."}, "notes": ["The moments are spins alone, and a site's is that within a sphere whose radius is about 0.4 of its atom's shortest bond."], "caution": "Some of these results are doubtful; see the notes after them.", "structure": {"cell": {"a": 5.85, "b": 10.272, "c": 10.402, "alpha": 119.22, "beta": 90.44, "gamma": 90.03}, "sites": [["La", "1a", 0, 0, 0], ["La", "1a", 0.0014, 0.4138, 0.512], ["La", "1a", 0.0048, 0.8901, 0.409], ["La", "1a", 0.4951, 0.123, 0.7645], ["La", "1a", 0.4971, 0.6466, 0.8694], ["La", "1a", 0.5004, 0.5331, 0.2759], ["Cr", "1a", 0.7343, 0.7674, 0.6369], ["Ge", "1a", 0.0792, 0.4373, 0.9708], ["Ge", "1a", 0.587, 0.0988, 0.3058], ["S", "1a", 0.2143, 0.1021, 0.3088], ["S", "1a", 0.2259, 0.3582, 0.7474], ["S", "1a", 0.2292, 0.2863, 0.0451], ["S", "1a", 0.2288, 0.6631, 0.1139], ["S", "1a", 0.4853, 0.937, 0.8973], ["S", "1a", 0.5051, 0.8471, 0.4843], ["S", "1a", 0.5072, 0.5332, 0.5561], ["S", "1a", 0.707, 0.4335, 0.968], ["S", "1a", 0.7331, 0.8731, 0.1637], ["S", "1a", 0.7343, 0.2473, 0.2279], ["S", "1a", 0.7352, 0.1791, 0.5296], ["S", "1a", 0.963, 0.0017, 0.7235], ["S", "1a", 0.9635, 0.6853, 0.7889], ["S", "1a", 0.9833, 0.6, 0.3789]], "relaxed_in": "r²SCAN", "starting_structure": "a calculated one from the Materials Project"}, "values": {"magnetic_order": "antiferromagnetic", "kind_of_order_is_decided_in_this_method": true, "net_moment_μB_per_formula_unit": 0.0, "site_moments_μB": {"Cr": [3.37, -3.37]}, "list_of_orders_from_another_structure_or_filling": [{"order": "the ground state's order (spins opposed in all of the Cr–Cr pairs at 5.85 Å, none at 10.27 Å and none at 10.40 Å)", "energy_meV_per_magnetic_atom": -1.5}, {"order": "spins opposed in all of the Cr–Cr pairs at 5.85 Å, all at 10.27 Å and all at 10.40 Å", "energy_meV_per_magnetic_atom": -1.5}, {"order": "spins opposed in all of the Cr–Cr pairs at 5.85 Å, none at 10.27 Å and all at 10.40 Å", "energy_meV_per_magnetic_atom": -1.5}, {"order": "spins opposed in none of the Cr–Cr pairs at 5.85 Å, all at 10.27 Å and none at 10.40 Å", "energy_meV_per_magnetic_atom": -0.1}, {"order": "parallel spins", "energy_meV_per_magnetic_atom": 0}]}, "ground_state": {"method": "r²SCAN", "program": "dft", "energy_above_hull_meV_per_atom": 0}, "notes_on_the_results": {"notes": ["By their coarse meshes of k-points, the list's energies can be several meV off.", "The runs in the list of orders had another structure, spin state or filling of the orbitals than the ground state, so their energies don't measure the coupling of its spins.", "The crystal's relaxation began in space group P3 with 23 atoms in the primitive cell, and didn't keep that symmetry.", "Spins are opposed in all of the Cr–Cr pairs at 5.85 Å. The spins form alternating (100) layers, 5.8 Å apart.", "This is the lowest state found from 12 collinear starts. The list's distances and energies, per Cr, are from rougher runs with fewer k-points, on one structure close to the final one. With the two compared states relaxed and with the full k-points, this state lies 1.5 meV per Cr below parallel spins. The list leaves out further states, from 0.0 up.", "The starting structure's symmetry leaves electrons in a partly filled degenerate level, so strains that split it were tried too, and led to this state.", "Parallel spins gain 175 meV per Cr on leaving the crystal's symmetry, under which the electrons share a degenerate level's orbitals equally. That comes from filling some of those orbitals rather than others, together with the distortion, and mostly from the filling if the atoms hardly move. The comparison of the orders allows for it.", "Without a U, the gap in r²SCAN of a compound with moments on an open d shell can be several times too narrow."]}}